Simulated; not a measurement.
{"subject": "A step of wet etching: the Si–O bond of Si(OSiH₃)(OH)₂–OSiH₃, attacked in water by OH⁻ with N(CH₃)₄⁺, with 3 further water molecules", "context": "The cluster is a free molecule that stands for one site of SiO₂, with no lattice to hold it. The etchant is met in concentrated TMAH. Clusters and etchants are crossed systematically, so this needn't be a workable etch, and one step's rate isn't a film's etch rate.", "cluster_smiles": "O[Si:1](O)(O[SiH3])[O:2][SiH3]", "etchant_smiles": "[OH-:3].C[N+](C)(C)C", "numbered_atoms": "1 is the centre, 2 leaves it, and 3 or an atom like it attacks. Protons on N, O, S and halogens are free to move, so the names are of the starting forms.", "total_charge": 0, "method": {"search": "A learned potential (OrbMol-v2), with a correction for the solvent that we fitted to DFT, searched at random for the complexes, intermediates and saddles, with protons passing directly or by way of the other molecules. It kept only paths on which the named etchant breaks the named bond, though a water may bind the centre too, and which leave the cluster's other bonds whole. So an attack by another of the molecules, on another bond or on a capping group may be faster. Most of that search ran on a quicker network that we taught to copy the potential, which then refined the lowest. All structures are closed shells, so no path by way of radicals, or of the solid's own electrons and holes, was searched.", "structures_and_vibrations": "B3LYP-D4 in PySCF, in a C-PCM continuum of water with SMD's radii (but at least 2 Å for metals), then converged the lowest candidates, followed each saddle downhill to both its ends by relaxations in short steps, and gave the vibrations, by differences of its forces. Its basis is def2-SVP on H to F, and def2-TZVP on heavier atoms without the main groups' f functions, with diffuse functions on N, chalcogens and halogens. Every structure, vibration and energy here is from DFT or beyond. ", "energies": "Final energies are single points by PySCF, in the def2-TZVPD basis with density fitting, in SMD's continuum of water at 25 °C, with SMD18's radii for Br and I and at least 2 Å for each metal. Elements past Kr have def2's scalar-relativistic core potentials, and there is no other relativity, no spin–orbit coupling and no counterpoise correction. The second continuum is C-PCM, with 1.2 times the van der Waals radii (1.32 Å for H, and at least 2.4 Å for metals) and no surface tensions. The values in a vacuum are on the same structures. There most ions with two or more negative charges don't bind their last electrons, which only the basis holds in. CCSD(T) is a composite estimate of its basis limit in a vacuum, with ωB97M-V's solvation energy added: Hartree–Fock in quadruple zeta, MP2's correlation extrapolated from triple and quadruple zeta (both by PySCF), and Psi4's DLPNO-CCSD(T) less its local MP2 in triple zeta, with its normal cut-offs, but for a tight one on pairs and looser ones on triples. The bases are jun-cc-pV(n+d)Z for H, B to F and Al to Cl, cc-pwCVnZ for the d block, and aug-cc-pwCVnZ less its highest diffuse shell for the heavier p block, with core potentials from Cu on. The d block's outer cores and the heavier p block's d shells are correlated, and other cores are frozen. On 14 small reactions of ours, the local approximation was 0.014 eV (0.6% of their mean size) from canonical CCSD(T) on average, and at most 0.04 eV (3%), and bound every complex a little too weakly.", "charges_and_bond_orders": "Charges, Wiberg's bond orders (both in intrinsic atomic orbitals) and frontier levels are ωB97M-V's in SMD. Atoms are numbered by their lines in that point's own structure, and angles are in degrees.", "free_energies": "A free energy adds to each method's energy the zero-point and thermal terms of a rigid rotor and harmonic oscillator, with Grimme's free-rotor entropy for soft modes, at 1 mol/L. Each state is the lowest arrangement that was found for it, with no symmetry number or entropy of conformers, so values are for one bond. Changes of conformer and of hydrogen bonds, the moves of protons away from an intermediate's centre or within the reactants' and products' complexes, and a metal's uptake of water are all taken to be fast.", "barriers_and_rates": "The barrier is the largest rise in free energy along the path, from the separate reactants, their complex, or any intermediate that is reached before that rise's top. B3LYP-D4, with estimated thermal terms, judges which minima off the path are so reached. But where such a minimum seemed deep enough to raise the barrier, and its way in lay within about 30 kJ/mol of that top, ωB97M-V at 25 °C settles it for all methods. Every method's barrier is along the path that is lowest by ωB97M-V, which needn't be its own lowest. Rates are Eyring's, with no tunnelling or recrossing. The continuum is that of pure water at 25 °C at every temperature, which is a rough stand-in for a hot or concentrated bath, and its own entropy is counted in the energy. Bringing molecules together costs a gas's entropy here, so a barrier from the separate reactants probably grows too fast with temperature, by roughly 15 kJ/mol in 100 K, and these rates give no reliable activation energy."}, "known_errors": "These calculations missed their check against measurements, in every method. On 31 measured rates of molecules in water, ωB97M-V's barriers are 13 kJ/mol (17%) off on average, which is over a hundredfold in rate. It orders 49 of 53 clearly different pairs of molecules' rates rightly, but its differences are about as far off as the measured ones are large. Against 19 etch rates of Si, Ge and their compounds, each taken as one site's barrier, it's 27 kJ/mol (30%) off, and orders only 16 of 21 clear pairs rightly, so it doesn't predict selectivities. Its 22 activation energies are 30 kJ/mol (51%) too low on average. No molecule tested an oxidation, fluoride's attack on Si, or any bond of Si or Ge but Si–O, and nothing tested HfO₂, ZrO₂, a low-k film or any III–V compound but AlN. For Si–O bonds, ωB97M-V's barriers are 13 kJ/mol (19%) too high on average for four methylsiloxanes with H₃O⁺ and OH⁻, but 30 (30%) too low against six etch rates of silica. Water's own path also runs in such a bath, so a barrier above water's doesn't mean that this etchant slows the step. In our own tests, three new searches in place of the one, with an earlier and less thorough way of following them up, moved 102 barriers by 4 kJ/mol (6%) on average, 13 of them by over 10, and by at most 26. Converging and vibrating the structures again in a triple-zeta basis on every atom moved 21 smaller cases' barriers by 1.2 kJ/mol (1.4%) on average, and by at most 4. The forces leave out the grid's response. Adding it, on a finer grid, moved 34 structures' free energies by 0.3 kJ/mol on average (0.4% of a typical barrier), and by at most 3.", "separate_reactants": {"about": "The zero of every level is the cluster alone at 1 mol/L, and the etchant together with its waters at 1 mol/L, each in the continuum. That leaves out the coming together of C₄H₁₂N⁺ and OH⁻ from a dilute bath, whose free energy is +6 kJ/mol by ωB97M-V at 1 mol/L, from three waters round each.", "cluster": {"centre": "Si2", "centre's_charge": 1.96, "centre's_neighbours": [{"atoms": "Si2–O6", "group": "O(Si), which leaves", "length_ang": 1.619, "bond_order": 0.73, "charge": -1.02, "hydrogen_bonds_accepted": 0}, {"atoms": "Si2–O1", "group": "OH", "length_ang": 1.633, "bond_order": 0.76, "charge": -0.91, "hydrogen_bonds_accepted": 0, "angle_from_the_leaving_atom": 105}, {"atoms": "Si2–O3", "group": "OH", "length_ang": 1.636, "bond_order": 0.75, "charge": -0.91, "hydrogen_bonds_accepted": 0, "angle_from_the_leaving_atom": 112}, {"atoms": "Si2–O4", "group": "O(Si)", "length_ang": 1.619, "bond_order": 0.72, "charge": -1.02, "hydrogen_bonds_accepted": 0, "angle_from_the_leaving_atom": 111}], "highest_filled_eV": -11.099, "lowest_empty_eV": 0.637, "imaginary_modes_counted_as_real_per_cm": ["16i"]}, "etchant_with_its_waters": {"molecules": "C₄H₁₂N⁺ + OH⁻ + 3 H₂O", "highest_filled_eV": -9.823}}, "mechanism": "associative: the centre takes a new group, and the bond breaks afterwards", "lowest_path_found": [{"point": "the reactants' complex", "molecules": "Si₃H₇O₄⁻ + C₄H₁₂N⁺ + 4 H₂O", "free_energy_at_25_C_kJ_per_mol": {"ωB97M-V": -27.2, "PBE0-D3(BJ)": -27.6, "r²SCAN-D4": -29.8, "LC-ωPBE-D3(BJ)": -24.9, "ωB97M-V in C-PCM": -33.8}, "energy_without_thermal_terms_by_ωB97M-V_kJ_per_mol": -95.2, "centre": "Si2", "centre's_charge": 1.87, "centre's_neighbours": [{"atoms": "Si2–O6", "group": "O(Si), which leaves", "length_ang": 1.652, "bond_order": 0.68, "charge": -1.02, "hydrogen_bonds_accepted": 0}, {"atoms": "Si2–O1", "group": "OH", "length_ang": 1.642, "bond_order": 0.74, "charge": -0.94, "hydrogen_bonds_accepted": 0, "angle_from_the_leaving_atom": 105}, {"atoms": "Si2–O3", "group": "O", "length_ang": 1.586, "bond_order": 0.94, "charge": -1.03, "hydrogen_bonds_accepted": 3, "angle_from_the_leaving_atom": 113}, {"atoms": "Si2–O4", "group": "O(Si)", "length_ang": 1.653, "bond_order": 0.67, "charge": -1.02, "hydrogen_bonds_accepted": 0, "angle_from_the_leaving_atom": 105}]}, {"point": "saddle 1", "what": "Between the two ends of its descents, Si2–O16 forms and H17 moves from O16 to O1.", "unstable_mode_per_cm": "176i", "that_mode_mostly_changes": ["Si2–O16"], "free_energy_at_25_C_kJ_per_mol": {"ωB97M-V": 30.3, "PBE0-D3(BJ)": 35.6, "r²SCAN-D4": 28.0, "LC-ωPBE-D3(BJ)": 37.5, "ωB97M-V in C-PCM": 22.8}, "energy_without_thermal_terms_by_ωB97M-V_kJ_per_mol": -52.2, "centre": "Si2", "centre's_charge": 1.88, "centre's_neighbours": [{"atoms": "Si2–O6", "group": "O(Si), which leaves", "length_ang": 1.644, "bond_order": 0.68, "charge": -1.01, "hydrogen_bonds_accepted": 0}, {"atoms": "Si2–O1", "group": "OH", "length_ang": 1.654, "bond_order": 0.74, "charge": -0.91, "hydrogen_bonds_accepted": 0, "angle_from_the_leaving_atom": 117}, {"atoms": "Si2–O3", "group": "OH", "length_ang": 1.633, "bond_order": 0.77, "charge": -0.91, "hydrogen_bonds_accepted": 0, "angle_from_the_leaving_atom": 118}, {"atoms": "Si2–O4", "group": "O(Si)", "length_ang": 1.672, "bond_order": 0.64, "charge": -1.03, "hydrogen_bonds_accepted": 0, "angle_from_the_leaving_atom": 99}, {"atoms": "Si2–O16", "group": "OH", "length_ang": 2.416, "bond_order": 0.2, "charge": -0.89, "hydrogen_bonds_accepted": 2, "angle_from_the_leaving_atom": 83}]}, {"point": "intermediate 1", "what": "an adduct", "molecules": "Si₃H₉O₅⁻ + C₄H₁₂N⁺ + 3 H₂O", "free_energy_at_25_C_kJ_per_mol": {"ωB97M-V": -4.4, "PBE0-D3(BJ)": 4.7, "r²SCAN-D4": -1.5, "LC-ωPBE-D3(BJ)": 2.2, "ωB97M-V in C-PCM": -16.4}, "energy_without_thermal_terms_by_ωB97M-V_kJ_per_mol": -93.0, "centre": "Si2", "centre's_charge": 1.84, "centre's_neighbours": [{"atoms": "Si2–O6", "group": "O(Si), which leaves", "length_ang": 1.792, "bond_order": 0.51, "charge": -1.02, "hydrogen_bonds_accepted": 1}, {"atoms": "Si2–O1", "group": "OH", "length_ang": 1.701, "bond_order": 0.66, "charge": -0.88, "hydrogen_bonds_accepted": 1, "angle_from_the_leaving_atom": 89}, {"atoms": "Si2–O3", "group": "OH", "length_ang": 1.686, "bond_order": 0.69, "charge": -0.9, "hydrogen_bonds_accepted": 0, "angle_from_the_leaving_atom": 89}, {"atoms": "Si2–O4", "group": "O(Si)", "length_ang": 1.74, "bond_order": 0.56, "charge": -1.03, "hydrogen_bonds_accepted": 0, "angle_from_the_leaving_atom": 178}, {"atoms": "Si2–O16", "group": "OH", "length_ang": 1.699, "bond_order": 0.65, "charge": -0.88, "hydrogen_bonds_accepted": 1, "angle_from_the_leaving_atom": 90}]}, {"point": "saddle 2", "what": "Between the two ends of its descents, Si2–O6 breaks.", "unstable_mode_per_cm": "193i", "that_mode_mostly_changes": ["Si2–O6"], "free_energy_at_25_C_kJ_per_mol": {"ωB97M-V": 20.3, "PBE0-D3(BJ)": 27.7, "r²SCAN-D4": 21.1, "LC-ωPBE-D3(BJ)": 27.6, "ωB97M-V in C-PCM": 12.9}, "energy_without_thermal_terms_by_ωB97M-V_kJ_per_mol": -62.5, "centre": "Si2", "centre's_charge": 1.88, "centre's_neighbours": [{"atoms": "Si2–O6", "group": "O(Si), which leaves", "length_ang": 2.29, "bond_order": 0.23, "charge": -1.02, "hydrogen_bonds_accepted": 2}, {"atoms": "Si2–O1", "group": "OH", "length_ang": 1.644, "bond_order": 0.76, "charge": -0.92, "hydrogen_bonds_accepted": 0, "angle_from_the_leaving_atom": 84}, {"atoms": "Si2–O3", "group": "OH", "length_ang": 1.658, "bond_order": 0.73, "charge": -0.91, "hydrogen_bonds_accepted": 0, "angle_from_the_leaving_atom": 81}, {"atoms": "Si2–O4", "group": "O(Si)", "length_ang": 1.647, "bond_order": 0.66, "charge": -1.01, "hydrogen_bonds_accepted": 0, "angle_from_the_leaving_atom": 82}, {"atoms": "Si2–O14", "group": "OH", "length_ang": 1.691, "bond_order": 0.65, "charge": -0.94, "hydrogen_bonds_accepted": 0, "angle_from_the_leaving_atom": 177}], "other_imaginary_modes_counted_as_real_per_cm": ["24i"]}, {"point": "the products' complex", "molecules": "Si₂H₆O₄ + C₄H₁₂N⁺ + SiH₃O⁻ + 3 H₂O", "free_energy_at_25_C_kJ_per_mol": {"ωB97M-V": -20.5, "PBE0-D3(BJ)": -28.0, "r²SCAN-D4": -29.5, "LC-ωPBE-D3(BJ)": -18.7, "ωB97M-V in C-PCM": -32.0}, "energy_without_thermal_terms_by_ωB97M-V_kJ_per_mol": -94.4, "centre": "Si2", "centre's_charge": 1.92, "centre's_neighbours": [{"atoms": "Si2–O6", "group": "O(Si), which leaves", "length_ang": 3.681, "bond_order": 0, "charge": -1.02, "hydrogen_bonds_accepted": 3}, {"atoms": "Si2–O1", "group": "OH", "length_ang": 1.624, "bond_order": 0.78, "charge": -0.96, "hydrogen_bonds_accepted": 0}, {"atoms": "Si2–O3", "group": "OH", "length_ang": 1.635, "bond_order": 0.76, "charge": -0.95, "hydrogen_bonds_accepted": 0}, {"atoms": "Si2–O4", "group": "O(Si)", "length_ang": 1.63, "bond_order": 0.71, "charge": -1.02, "hydrogen_bonds_accepted": 0}, {"atoms": "Si2–O8", "group": "OH", "length_ang": 1.639, "bond_order": 0.75, "charge": -0.95, "hydrogen_bonds_accepted": 0}], "imaginary_modes_counted_as_real_per_cm": ["9i"]}], "barrier": {"at_25_C_kJ_per_mol": {"ωB97M-V": 57.5, "PBE0-D3(BJ)": 63.3, "r²SCAN-D4": 57.8, "LC-ωPBE-D3(BJ)": 62.4, "ωB97M-V in C-PCM": 56.6}, "range_over_the_methods_kJ_per_mol": 6.7, "that_range_as_percent_of_ωB97M-V's_barrier": 12, "by_ωB97M-V_it_runs": "from the reactants' complex to saddle 1", "its_parts_by_ωB97M-V_kJ_per_mol": {"energy_in_a_vacuum": 61.0, "the_continuum": -18.0, "zero_point_energy": 4.2, "thermal_enthalpy": -7.5, "minus_T_times_entropy": 17.8}, "the_same_rise_by_the_structures'_B3LYP-D4_kJ_per_mol": 80.6}, "rates": [{"celsius": 25, "barrier_by_ωB97M-V_kJ_per_mol": 57.5, "log10_of_the_rate_per_second_with_1_mol_per_L_of_etchant_with_its_parts_together": {"ωB97M-V": 2.7, "PBE0-D3(BJ)": 1.7, "r²SCAN-D4": 2.7, "LC-ωPBE-D3(BJ)": 1.9, "ωB97M-V in C-PCM": 2.9}}, {"celsius": 80, "barrier_by_ωB97M-V_kJ_per_mol": 59.7, "log10_of_the_rate_per_second_with_1_mol_per_L_of_etchant_with_its_parts_together": {"ωB97M-V": 4.0, "PBE0-D3(BJ)": 3.2, "r²SCAN-D4": 4.0, "LC-ωPBE-D3(BJ)": 3.3, "ωB97M-V in C-PCM": 4.2}}], "net_reaction": {"about": "That bond's reaction with the neutral reagent, between separate molecules in the continuum with no explicit water, each at 1 mol/L but for water, which is pure. Against eight measured equilibria, ωB97M-V's net reactions are 28 kJ/mol (109%) too favourable for the four in which HF replaces a borate's OH, and 6 (47%) off on average for the rest.", "smiles": "O + O[Si](O)(O[SiH3])O[SiH3] >> O[SiH3] + O[Si](O)(O)O[SiH3]", "free_energy_at_25_C_kJ_per_mol": {"ωB97M-V": 6.2, "PBE0-D3(BJ)": 7.0, "r²SCAN-D4": 5.2, "LC-ωPBE-D3(BJ)": 8.9, "CCSD(T)": 8.4, "ωB97M-V in C-PCM": 6.6}, "energy_without_thermal_terms_by_ωB97M-V_kJ_per_mol": 19.2}, "starts_in_the_search": 9211, "series": ["Si–OSiH₃, with OH or OSiH₃ on the centre, in which what changes is the number of OSiH₃ groups on the centre", "Si(OSiH₃)–OSiH₃, with OH or F on the centre, in which what changes is the number of F groups on the centre", "Si(OSiH₃)(OH)₂–OSiH₃ with each etchant"], "structures_ang": {"the separate cluster": ["O -2.441 0.734 0.450", "Si -0.810 0.674 0.385", "O -0.113 2.071 0.872", "O -0.294 0.429 -1.129", "Si 0.935 0.482 -2.228", "O -0.396 -0.566 1.340", "Si 0.429 -1.984 1.510", "H -2.897 1.464 0.005", "H -0.295 2.407 1.763", "H 0.892 1.777 -2.947", "H 2.237 0.339 -1.533", "H 0.745 -0.633 -3.183", "H 1.373 -1.848 2.644", "H 1.174 -2.278 0.263", "H -0.540 -3.069 1.789"], "the reactants' complex": ["O 0.818 1.514 -1.439", "Si 1.557 0.883 -0.116", "O 0.776 1.090 1.249", "O 1.800 -0.724 -0.417", "Si 2.485 -1.790 -1.457", "O 3.064 1.557 -0.102", "Si 4.583 1.429 0.502", "O -1.343 2.597 1.542", "C -2.429 -0.396 0.203", "N -2.248 -1.517 -0.776", "C -3.568 -2.181 -1.027", "C -1.283 -2.516 -0.214", "C -1.710 -0.975 -2.066", "O -1.573 2.777 -1.152", "O 2.156 2.108 3.299", "O 0.110 -0.984 2.784", "H -0.054 1.972 -1.339", "H -1.058 3.409 1.987", "H 2.331 -3.152 -0.894", "H 1.819 -1.730 -2.783", "H 3.929 -1.487 -1.629", "H 5.549 1.345 -0.621", "H 4.715 0.215 1.347", "H 4.897 2.627 1.318", "H -0.510 2.034 1.454", "H -1.454 0.064 0.391", "H -3.121 0.336 -0.229", "H -2.837 -0.810 1.132", "H -3.417 -2.996 -1.744", "H -4.260 -1.436 -1.435", "H -3.946 -2.574 -0.076", "H -0.330 -2.008 -0.030", "H -1.693 -2.907 0.724", "H -1.154 -3.324 -0.943", "H -2.431 -0.252 -2.467", "H -1.575 -1.809 -2.764", "H -0.753 -0.483 -1.867", "H -1.505 3.699 -1.443", "H -1.578 2.817 -0.160", "H 1.655 1.748 2.513", "H 2.548 2.935 2.985", "H 0.669 -0.885 3.568", "H 0.370 -0.221 2.192"], "saddle 1": ["O -1.982 -0.643 -3.086", "Si -1.386 -0.219 -1.602", "O -1.091 -1.389 -0.502", "O -2.798 0.386 -0.941", "Si -3.407 1.856 -0.563", "O -0.463 1.140 -1.538", "Si 0.966 1.786 -2.021", "O 0.140 -3.678 -3.058", "C 1.016 0.995 3.907", "N 0.418 0.779 2.550", "C 1.274 -0.174 1.770", "C 0.338 2.087 1.823", "C -0.962 0.210 2.696", "O 0.789 -3.458 -0.345", "O 2.691 -1.660 -1.224", "O 0.587 -1.147 -2.643", "H -1.302 -1.092 -3.612", "H 0.552 -3.763 -1.250", "H -2.665 2.485 0.558", "H -4.820 1.672 -0.150", "H -3.367 2.778 -1.729", "H 1.187 1.617 -3.478", "H 0.884 3.239 -1.726", "H 2.110 1.226 -1.268", "H -0.812 -3.782 -3.200", "H 1.065 0.029 4.423", "H 0.379 1.694 4.461", "H 2.022 1.412 3.780", "H 1.327 -1.122 2.317", "H 2.273 0.265 1.664", "H 0.816 -0.329 0.789", "H -0.122 1.909 0.845", "H 1.353 2.484 1.706", "H -0.278 2.776 2.411", "H -1.571 0.920 3.267", "H -0.888 -0.747 3.227", "H -1.383 0.058 1.697", "H 1.582 -2.894 -0.504", "H -0.353 -2.031 -0.578", "H 1.892 -1.383 -1.800", "H 2.864 -0.903 -0.646", "H 0.287 -2.673 -2.960", "H 0.838 -0.713 -3.470"], "intermediate 1": ["O -2.422 1.885 -0.469", "Si -0.870 1.430 0.057", "O -0.430 1.545 1.680", "O -1.408 -0.215 0.236", "Si -2.799 -1.040 0.124", "O -0.315 3.116 -0.191", "Si 0.324 4.246 0.794", "O -0.601 -0.659 -3.103", "C 2.323 -0.963 1.317", "N 1.669 -2.311 1.251", "C 1.103 -2.528 -0.121", "C 0.563 -2.377 2.262", "C 2.684 -3.372 1.550", "O -0.729 3.690 -2.913", "O -2.494 1.422 -3.269", "O 0.283 0.899 -1.073", "H -2.500 2.844 -0.580", "H -0.599 0.725 2.165", "H -3.835 -0.550 1.076", "H -3.389 -1.003 -1.242", "H -2.526 -2.464 0.456", "H -0.588 4.622 1.908", "H 1.624 3.830 1.385", "H 0.570 5.469 -0.018", "H 0.085 -0.660 -3.787", "H 3.128 -0.931 0.573", "H 2.729 -0.823 2.326", "H 1.572 -0.198 1.097", "H 0.346 -1.759 -0.306", "H 1.920 -2.451 -0.849", "H 0.654 -3.527 -0.154", "H 0.992 -2.221 3.258", "H 0.093 -3.366 2.198", "H -0.165 -1.593 2.028", "H 3.088 -3.194 2.554", "H 3.482 -3.311 0.800", "H 2.190 -4.349 1.504", "H -1.318 2.942 -3.149", "H -0.554 3.556 -1.955", "H -1.874 0.663 -3.356", "H -2.618 1.500 -2.299", "H 0.820 1.628 -1.415", "H -0.210 -0.146 -2.349"], "saddle 2": ["O 0.330 1.176 -1.419", "Si -1.209 0.673 -1.703", "O -2.376 1.792 -2.071", "O -1.674 -0.738 -0.994", "Si -2.353 -2.178 -1.387", "O -1.623 1.482 0.399", "Si -2.598 0.635 1.381", "O 0.670 4.841 1.165", "C 0.841 -1.606 1.159", "N 2.053 -1.995 0.366", "C 1.642 -2.379 -1.024", "C 3.002 -0.836 0.301", "C 2.729 -3.158 1.026", "O -0.999 0.056 -3.263", "O -1.849 4.135 0.406", "O 0.857 2.020 1.207", "H 0.572 1.516 -0.532", "H 1.107 5.247 0.401", "H -3.628 -1.974 -2.120", "H -2.625 -2.902 -0.123", "H -1.441 -2.994 -2.225", "H -1.957 -0.572 1.976", "H -3.020 1.489 2.535", "H -3.859 0.182 0.723", "H -0.265 4.687 0.875", "H 1.162 -1.328 2.169", "H 0.159 -2.463 1.194", "H 0.357 -0.760 0.664", "H 2.540 -2.662 -1.586", "H 1.153 -1.519 -1.492", "H 0.949 -3.226 -0.960", "H 3.285 -0.560 1.324", "H 3.886 -1.143 -0.271", "H 2.496 0.000 -0.192", "H 2.021 -3.995 1.063", "H 3.611 -3.430 0.435", "H 3.023 -2.861 2.039", "H -0.776 0.705 -3.944", "H -2.658 2.300 -1.296", "H -2.547 4.374 1.034", "H -1.788 3.134 0.447", "H 0.914 2.999 1.223", "H -0.113 1.834 1.089"], "the products' complex": ["O 0.099 -1.669 0.444", "Si 1.606 -1.652 -0.162", "O 2.325 -0.194 0.014", "O 1.538 -1.967 -1.760", "Si 0.696 -2.495 -3.064", "O -0.543 -0.222 2.461", "Si -2.050 0.321 2.669", "O 2.538 -2.846 0.464", "C -1.818 2.717 -2.666", "N -1.025 1.767 -1.822", "C -0.923 2.300 -0.425", "C 0.351 1.614 -2.398", "C -1.709 0.433 -1.794", "O 3.012 -2.504 3.097", "O 0.647 -1.783 4.206", "O 1.580 1.265 2.132", "H -0.163 -1.081 1.237", "H 2.071 0.382 0.787", "H 1.337 -3.724 -3.592", "H 0.713 -1.446 -4.110", "H -0.708 -2.795 -2.690", "H -2.696 -0.253 3.890", "H -2.939 -0.018 1.517", "H -2.103 1.808 2.820", "H 2.737 -2.774 1.436", "H -2.820 2.816 -2.231", "H -1.306 3.687 -2.674", "H -1.881 2.309 -3.682", "H -1.935 2.410 -0.020", "H -0.418 3.273 -0.458", "H -0.344 1.591 0.176", "H 0.921 0.930 -1.761", "H 0.260 1.209 -3.412", "H 0.828 2.601 -2.420", "H -2.718 0.569 -1.386", "H -1.131 -0.242 -1.153", "H -1.759 0.046 -2.818", "H 2.146 -2.269 3.526", "H 3.320 -3.297 3.561", "H 0.072 -2.553 4.332", "H 0.157 -1.193 3.553", "H 1.315 2.159 1.871", "H 0.718 0.769 2.305"]}, "run_times": ["search by a learned potential (OrbMol-v2) plus a model of solvation (43 atoms): 1,554 s on 32 vCPUs (AMD EPYC).", "convergence of saddles, with the descents to their ends, by B3LYP-D4 in C-PCM water, in PySCF, 2 runs (43 atoms): 1,444 to 2,127 s each on 16 vCPUs (AMD EPYC).", "relaxation of the lowest candidates by B3LYP-D4 in C-PCM water, in PySCF, 3 runs (43 atoms): 1,137 to 1,276 s each on 16 vCPUs (Intel Xeon).", "vibrations by B3LYP-D4 in C-PCM water, in PySCF, 10 runs (43 atoms): 931 to 1,472 s each on 32 vCPUs (AMD EPYC, Intel Xeon).", "search by a learned potential (OrbMol-v2) plus a model of solvation, 3 runs (12 to 28 atoms): 74 to 2,044 s each on 16 vCPUs (AMD EPYC).", "relaxation of the lowest candidates by B3LYP-D4 in C-PCM water, in PySCF, 4 runs (3 to 15 atoms): 17 to 315 s each on 4 vCPUs (AMD EPYC, Intel Xeon).", "vibrations by B3LYP-D4 in C-PCM water, in PySCF, 2 runs (15 to 28 atoms): 145 to 659 s each on 16 vCPUs (AMD EPYC).", "relaxation of the lowest candidates by B3LYP-D4 in C-PCM water, in PySCF (28 atoms): 419 s on 8 vCPUs (AMD EPYC).", "search by a learned potential (OrbMol-v2) plus a model of solvation, 2 runs (3 to 6 atoms): 10 to 18 s each on 4 vCPUs (AMD EPYC).", "vibrations by B3LYP-D4 in C-PCM water, in PySCF, 3 runs (3 to 12 atoms): 7 to 177 s each on 4 vCPUs (AMD EPYC).", "def2-TZVPD single points in PySCF, in four functionals in SMD water, and in ωB97M-V also in C-PCM and a vacuum, 5 runs (43 atoms): 983 to 1,158 s each on 16 vCPUs (AMD EPYC, Intel Xeon).", "def2-TZVPD single points in PySCF, in four functionals in SMD water, and in ωB97M-V also in C-PCM and a vacuum, 5 runs (3 to 28 atoms): 18 to 758 s each on 4 vCPUs (AMD EPYC)."]}